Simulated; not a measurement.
{"formula": "LiBaP", "space_group": "P6_3/mmc", "property": "effective masses", "method": {"name": "r²SCAN+rVV10 without spin–orbit coupling or phonons, as the bare bands' conductivity masses, averaged over each edge's carriers at 300 K", "program": "The DFT code and BoltzTraP2 26.3.1", "known_error": "In our tests against HSE06 with spin–orbit coupling, r²SCAN's mean masses were 8% off for the electrons of 12 semiconductors and 13% off for the holes of nine, which were mostly too light."}, "notes": ["A carrier's mass is the harmonic mean over directions.", "The distance to the next band is the least at one k-point, among the states within 0.1 eV of the edge.", "The remaining notes are on the crystal's structure and ground state.", "The gap in r²SCAN+rVV10 is typically 20 to 30% too narrow, by our tests."], "structure": {"cell": {"a": 4.501, "c": 8.673}, "sites": [["Li", "2c", "1/3", "2/3", 0.25], ["Ba", "2a", 0, 0, 0], ["P", "2d", "1/3", "2/3", 0.75]], "relaxed_in": "r²SCAN+rVV10", "starting_structure": "a calculated one from the Materials Project"}, "values": {"electron_mass_mₑ": 0.45, "electron_masses_by_direction_mₑ": {"in the ab plane": 0.4, "along c": 0.6}, "electron_density_of_states_mass_mₑ": 1.3, "effective_density_of_conduction_states_at_300_K_per_cm3": 3.7e+19, "conduction_bottom_at": "M", "distance_to_the_next_conduction_band_eV": 0.26, "hole_mass_mₑ": 0.6, "hole_masses_by_direction_mₑ": {"in the ab plane": 0.64, "along c": 0.53}, "hole_density_of_states_mass_mₑ": 0.82, "effective_density_of_valence_states_at_300_K_per_cm3": 1.9e+19, "valence_top_at": "Γ", "distance_to_the_next_valence_band_eV": 0.0}, "ground_state": {"method": "r²SCAN+rVV10", "program": "dft", "energy_above_hull_meV_per_atom": 0, "magnetic_order": "none"}, "run_times": {"this_property": ["r²SCAN+rVV10 single point with band energies, 3 runs (6 atoms, 75 k-points): from 5 s (bands at 36 k-points) to 10 s (bands at 117 k-points) on 4 vCPUs (AMD EPYC), summing to 22 s.", "r²SCAN+rVV10 single point with band energies, 3 runs (6 atoms, 75 k-points): from 4 s (bands at 187 k-points) to 6 s (bands at 320 k-points) on 16 vCPUs (AMD EPYC), summing to 16 s.", "BoltzTraP2, band interpolation and Boltzmann transport (6 atoms, 6 bands, 385 irreducible k-points): 27 s on 4 vCPUs (AMD EPYC).", "Together these used 7.5 vCPU-minutes."]}}